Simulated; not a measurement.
{"series": "The ions of MH(vinyl)3, in the gas", "what_changes": "the central atom, M", "about": "These values are gathered from the members' own records, and the series may have further members that aren't given here. A pair of members is compared in the methods that have both. The methods disagree on it if two put it in opposite orders, each by more than any stated margin, and it's otherwise too close to tell if one is within that margin. Signs are counted likewise. A percentage is null where the mean size is within the margin. Agreement between methods doesn't show that they're right.", "quantities": [{"quantity": "the vertical ionisation energy, in eV", "methods_and_checks": ["Single points in PySCF, in a triple-zeta basis with diffuse functions (quadruple zeta for CCSD(T)), on ωB97X-D3(BJ) structures, with a shared spin–orbit shift and, unless the value is vertical, zero-point energy. A member may never have been made. The check that follows covers only the members that are marked as within it. On 24 measured vertical ionisation energies of transition metals' compounds (d⁰ and d¹⁰ halides and oxides, metallocenes and two carbonyls), ωB97M-V is off by a mean of 0.22 eV (2.3%), which passes the limit of 5% that was set beforehand, as do its trends."], "members": [{"member": "TiH(vinyl)3", "note": "TiH(vinyl)3 has 3 further Ti–C contacts at a bonding distance (2.35 Å) and 3 further Ti–H contacts at a bonding distance (2.07 Å).", "ωB97M-V": 9.22, "PBE0-D3(BJ)": 9.01, "r²SCAN-D4": 8.77, "B2GP-PLYP-D3(BJ)": 9.08, "CCSD(T)": 9.21}, {"member": "ZrH(vinyl)3", "note": "ZrH(vinyl)3 has 3 further Zr–C contacts at a bonding distance (2.54 Å) and 3 further Zr–H contacts at a bonding distance (2.25 Å).", "ωB97M-V": 9.17, "PBE0-D3(BJ)": 8.78, "r²SCAN-D4": 8.49, "B2GP-PLYP-D3(BJ)": 8.99, "CCSD(T)": 9.13}, {"member": "HfH(vinyl)3", "note": "HfH(vinyl)3 has 3 further Hf–C contacts at a bonding distance (2.61 Å) and 3 further Hf–H contacts at a bonding distance (2.36, 2.37 Å).", "ωB97M-V": 9.66, "PBE0-D3(BJ)": 9.29, "r²SCAN-D4": 9.02, "B2GP-PLYP-D3(BJ)": 9.49, "CCSD(T)": 9.64}, {"member": "VH(vinyl)3", "note": "VH(vinyl)3 has 2 further V–C contacts at a bonding distance (2.23, 2.31 Å) and 2 further V–H contacts at a bonding distance (1.90, 2.03 Å).", "ωB97M-V": 7.16, "PBE0-D3(BJ)": 7.06, "r²SCAN-D4": 6.8, "B2GP-PLYP-D3(BJ)": 6.53, "CCSD(T)": 6.87}], "agreement": {"margin": 0.05, "all methods": {"on_each_member's_sign": {"agree": 4, "disagree": 0}, "on_each_pair's_order": {"agree": 5, "disagree": 0, "too_close_to_tell": 1}}, "PBE0-D3(BJ) against ωB97M-V": {"on_each_member's_sign": {"agree": 4, "disagree": 0}, "on_each_pair's_order": {"agree": 5, "disagree": 0, "too_close_to_tell": 1}, "mean_difference": -0.268, "mean_absolute_difference_as_percent_of_the_mean_size": 3.0, "mean_absolute_difference_in_changes_between_members_as_percent_of_their_mean_size": 13.6}, "r²SCAN-D4 against ωB97M-V": {"on_each_member's_sign": {"agree": 4, "disagree": 0}, "on_each_pair's_order": {"agree": 5, "disagree": 0, "too_close_to_tell": 1}, "mean_difference": -0.533, "mean_absolute_difference_as_percent_of_the_mean_size": 6.0, "mean_absolute_difference_in_changes_between_members_as_percent_of_their_mean_size": 15.2}, "B2GP-PLYP-D3(BJ) against ωB97M-V": {"on_each_member's_sign": {"agree": 4, "disagree": 0}, "on_each_pair's_order": {"agree": 5, "disagree": 0, "too_close_to_tell": 1}, "mean_difference": -0.28, "mean_absolute_difference_as_percent_of_the_mean_size": 3.2, "mean_absolute_difference_in_changes_between_members_as_percent_of_their_mean_size": 19.6}, "CCSD(T) against ωB97M-V": {"on_each_member's_sign": {"agree": 4, "disagree": 0}, "on_each_pair's_order": {"agree": 5, "disagree": 0, "too_close_to_tell": 1}, "mean_difference": -0.09, "mean_absolute_difference_as_percent_of_the_mean_size": 1.0, "mean_absolute_difference_in_changes_between_members_as_percent_of_their_mean_size": 11.4}}}, {"quantity": "the adiabatic ionisation energy, in eV", "methods_and_checks": ["Single points in PySCF, in a triple-zeta basis with diffuse functions (quadruple zeta for CCSD(T)), on ωB97X-D3(BJ) structures, with a shared spin–orbit shift and, unless the value is vertical, zero-point energy. A member may never have been made. Each ion has the lowest form that any start reached. Other isomers weren't searched for, and may lie lower. The check that follows covers only the members that are marked as within it. On 23 measured adiabatic ionisation energies of transition metals' compounds (small oxides, carbonyls, Cp compounds and three monofluorides), ωB97M-V is off by a mean of 0.22 eV (2.9%), which passes the limit of 5% that was set beforehand, as do its trends."], "members": [{"member": "TiH(vinyl)3", "note": "TiH(vinyl)3 has 3 further Ti–C contacts at a bonding distance (2.35 Å) and 3 further Ti–H contacts at a bonding distance (2.07 Å). TiH(vinyl)3⁺ has 2 stretched or broken Ti–H bonds (2.78, 2.80 Å) and 1 new C–H contact at a bonding distance (1.10 Å). So this value isn't comparable with an intact ion's.", "ωB97M-V": 5.57, "PBE0-D3(BJ)": 5.58, "r²SCAN-D4": 5.68, "B2GP-PLYP-D3(BJ)": 5.83, "CCSD(T)": 5.9}, {"member": "ZrH(vinyl)3", "note": "ZrH(vinyl)3 has 3 further Zr–C contacts at a bonding distance (2.54 Å) and 3 further Zr–H contacts at a bonding distance (2.25 Å). ZrH(vinyl)3⁺ has 1 new C–C contact at a bonding distance (1.43 Å). So this value isn't comparable with an intact ion's.", "ωB97M-V": 5.88, "PBE0-D3(BJ)": 5.63, "r²SCAN-D4": 5.66, "B2GP-PLYP-D3(BJ)": 5.86, "CCSD(T)": 5.99}, {"member": "HfH(vinyl)3", "note": "HfH(vinyl)3 has 3 further Hf–C contacts at a bonding distance (2.61 Å) and 3 further Hf–H contacts at a bonding distance (2.36, 2.37 Å). HfH(vinyl)3⁺ has 1 stretched or broken Hf–H bond (2.91 Å) and 1 new C–H contact at a bonding distance (1.10 Å). So this value isn't comparable with an intact ion's.", "ωB97M-V": 6.53, "PBE0-D3(BJ)": 6.36, "r²SCAN-D4": 6.38, "B2GP-PLYP-D3(BJ)": 6.54, "CCSD(T)": 6.65}, {"member": "VH(vinyl)3", "note": "VH(vinyl)3 has 2 further V–C contacts at a bonding distance (2.23, 2.31 Å) and 2 further V–H contacts at a bonding distance (1.90, 2.03 Å). VH(vinyl)3⁺ has 1 new V–C contact at a bonding distance (2.37 Å), 1 new C–H contact at a bonding distance (1.15 Å) and 1 new C–C contact at a bonding distance (1.40 Å). So this value isn't comparable with an intact ion's.", "ωB97M-V": 4.1, "PBE0-D3(BJ)": 3.93, "r²SCAN-D4": 4.26, "B2GP-PLYP-D3(BJ)": 4.3, "CCSD(T)": 4.4}], "agreement": {"margin": 0.05, "all methods": {"on_each_member's_sign": {"agree": 4, "disagree": 0}, "on_each_pair's_order": {"agree": 5, "disagree": 0, "too_close_to_tell": 1}}, "PBE0-D3(BJ) against ωB97M-V": {"on_each_member's_sign": {"agree": 4, "disagree": 0}, "on_each_pair's_order": {"agree": 5, "disagree": 0, "too_close_to_tell": 1}, "mean_difference": -0.145, "mean_absolute_difference_as_percent_of_the_mean_size": 2.7, "mean_absolute_difference_in_changes_between_members_as_percent_of_their_mean_size": 10.3}, "r²SCAN-D4 against ωB97M-V": {"on_each_member's_sign": {"agree": 4, "disagree": 0}, "on_each_pair's_order": {"agree": 5, "disagree": 0, "too_close_to_tell": 1}, "mean_difference": -0.025, "mean_absolute_difference_as_percent_of_the_mean_size": 2.9, "mean_absolute_difference_in_changes_between_members_as_percent_of_their_mean_size": 18.4}, "B2GP-PLYP-D3(BJ) against ωB97M-V": {"on_each_member's_sign": {"agree": 4, "disagree": 0}, "on_each_pair's_order": {"agree": 5, "disagree": 0, "too_close_to_tell": 1}, "mean_difference": 0.113, "mean_absolute_difference_as_percent_of_the_mean_size": 2.2, "mean_absolute_difference_in_changes_between_members_as_percent_of_their_mean_size": 13.6}, "CCSD(T) against ωB97M-V": {"on_each_member's_sign": {"agree": 4, "disagree": 0}, "on_each_pair's_order": {"agree": 6, "disagree": 0}, "mean_difference": 0.215, "mean_absolute_difference_as_percent_of_the_mean_size": 3.9, "mean_absolute_difference_in_changes_between_members_as_percent_of_their_mean_size": 11.1}}}, {"quantity": "the adiabatic electron affinity, in eV", "methods_and_checks": ["Single points in PySCF, in a triple-zeta basis with diffuse functions (quadruple zeta for CCSD(T)), on ωB97X-D3(BJ) structures, with a shared spin–orbit shift and, unless the value is vertical, zero-point energy. A member may never have been made. Each ion has the lowest form that any start reached. Other isomers weren't searched for, and may lie lower. The check that follows covers only the members that are marked as within it. On 36 measured adiabatic electron affinities of transition metals' compounds (mostly oxides and carbonyls, with only two halides), ωB97M-V is off by a mean of 0.20 eV (9.8%), which passes the limit of 12% that was set beforehand, as do its trends."], "members": [{"member": "TiH(vinyl)3", "note": "TiH(vinyl)3 has 3 further Ti–C contacts at a bonding distance (2.35 Å) and 3 further Ti–H contacts at a bonding distance (2.07 Å). TiH(vinyl)3⁻ has 3 stretched or broken Ti–H bonds (3.14, 3.25, 3.31 Å). So this value isn't comparable with an intact ion's.", "ωB97M-V": 1.21, "PBE0-D3(BJ)": 1.02, "r²SCAN-D4": 0.89, "B2GP-PLYP-D3(BJ)": 0.83, "CCSD(T)": 0.95}, {"member": "ZrH(vinyl)3", "note": "ZrH(vinyl)3 has 3 further Zr–C contacts at a bonding distance (2.54 Å) and 3 further Zr–H contacts at a bonding distance (2.25 Å). ZrH(vinyl)3⁻ has 2 stretched or broken Zr–H bonds (3.23, 3.36 Å). So this value isn't comparable with an intact ion's.", "ωB97M-V": 0.42, "PBE0-D3(BJ)": 0.52, "r²SCAN-D4": 0.6, "B2GP-PLYP-D3(BJ)": 0.38, "CCSD(T)": 0.45}, {"member": "HfH(vinyl)3", "note": "HfH(vinyl)3 has 3 further Hf–C contacts at a bonding distance (2.61 Å) and 3 further Hf–H contacts at a bonding distance (2.36, 2.37 Å). HfH(vinyl)3⁻ has 2 stretched or broken Hf–H bonds (3.27, 3.42 Å). So this value isn't comparable with an intact ion's.", "ωB97M-V": 0.24, "PBE0-D3(BJ)": 0.43, "r²SCAN-D4": 0.51, "B2GP-PLYP-D3(BJ)": 0.27, "CCSD(T)": 0.32}, {"member": "VH(vinyl)3", "note": "VH(vinyl)3 has 2 further V–C contacts at a bonding distance (2.23, 2.31 Å) and 2 further V–H contacts at a bonding distance (1.90, 2.03 Å). VH(vinyl)3⁻ has 2 stretched or broken V–H bonds (3.18 Å). So this value isn't comparable with an intact ion's.", "ωB97M-V": 2.13, "PBE0-D3(BJ)": 1.98, "r²SCAN-D4": 1.77, "B2GP-PLYP-D3(BJ)": 1.78, "CCSD(T)": 1.84}], "agreement": {"margin": 0.05, "all methods": {"on_each_member's_sign": {"agree": 4, "disagree": 0}, "on_each_pair's_order": {"agree": 6, "disagree": 0}}, "PBE0-D3(BJ) against ωB97M-V": {"on_each_member's_sign": {"agree": 4, "disagree": 0}, "on_each_pair's_order": {"agree": 6, "disagree": 0}, "mean_difference": -0.0125, "mean_absolute_difference_as_percent_of_the_mean_size": 15.7, "mean_absolute_difference_in_changes_between_members_as_percent_of_their_mean_size": 21.5}, "r²SCAN-D4 against ωB97M-V": {"on_each_member's_sign": {"agree": 4, "disagree": 0}, "on_each_pair's_order": {"agree": 6, "disagree": 0}, "mean_difference": -0.0575, "mean_absolute_difference_as_percent_of_the_mean_size": 28.2, "mean_absolute_difference_in_changes_between_members_as_percent_of_their_mean_size": 37.0}, "B2GP-PLYP-D3(BJ) against ωB97M-V": {"on_each_member's_sign": {"agree": 4, "disagree": 0}, "on_each_pair's_order": {"agree": 6, "disagree": 0}, "mean_difference": -0.185, "mean_absolute_difference_as_percent_of_the_mean_size": 20.0, "mean_absolute_difference_in_changes_between_members_as_percent_of_their_mean_size": 23.8}, "CCSD(T) against ωB97M-V": {"on_each_member's_sign": {"agree": 4, "disagree": 0}, "on_each_pair's_order": {"agree": 6, "disagree": 0}, "mean_difference": -0.11, "mean_absolute_difference_as_percent_of_the_mean_size": 16.5, "mean_absolute_difference_in_changes_between_members_as_percent_of_their_mean_size": 21.7}}}, {"quantity": "the peak of the total cross section for ionisation by electrons, in Å²", "methods_and_checks": ["The binary-encounter-Bethe (BEB) model, on PySCF's Hartree–Fock orbitals with its threshold moved to DFT's ionisation energy, or on G₀W₀'s levels from ωB97X-D3(BJ). Both have core potentials beyond Ne. On 1 measured peak cross section of a transition metal's compound, BEB on Hartree–Fock's levels is off by 0.30 Å² (2.0%), but that is too few to judge."], "members": [{"member": "TiH(vinyl)3", "note": "TiH(vinyl)3 has 3 further Ti–C contacts at a bonding distance (2.35 Å) and 3 further Ti–H contacts at a bonding distance (2.07 Å).", "BEB on Hartree–Fock's levels": 18.8, "BEB on G₀W₀'s levels": 21.2}, {"member": "ZrH(vinyl)3", "note": "ZrH(vinyl)3 has 3 further Zr–C contacts at a bonding distance (2.54 Å) and 3 further Zr–H contacts at a bonding distance (2.25 Å).", "BEB on Hartree–Fock's levels": 19.6, "BEB on G₀W₀'s levels": 22.0}, {"member": "HfH(vinyl)3", "note": "HfH(vinyl)3 has 3 further Hf–C contacts at a bonding distance (2.61 Å) and 3 further Hf–H contacts at a bonding distance (2.36, 2.37 Å).", "BEB on Hartree–Fock's levels": 19.4, "BEB on G₀W₀'s levels": 21.7}, {"member": "VH(vinyl)3", "note": "VH(vinyl)3 has 2 further V–C contacts at a bonding distance (2.23, 2.31 Å) and 2 further V–H contacts at a bonding distance (1.90, 2.03 Å).", "BEB on Hartree–Fock's levels": 18.7, "BEB on G₀W₀'s levels": 21.1}], "agreement": {"BEB on G₀W₀'s levels against BEB on Hartree–Fock's levels": {"on_each_member's_sign": {"agree": 4, "disagree": 0}, "on_each_pair's_order": {"agree": 6, "disagree": 0}, "mean_difference": 2.38, "mean_absolute_difference_as_percent_of_the_mean_size": 12.4, "mean_absolute_difference_in_changes_between_members_as_percent_of_their_mean_size": 9.1}}}, {"quantity": "the mean static electronic polarisability, in Å³", "methods_and_checks": ["ωB97M-V without its VV10 term, in PySCF, with all electrons in x2c-TZVPPall and diffuse functions. The polarisability is the electronic part alone, from the dipole in small static fields. The check that follows covers only the members that are marked as within it. On 16 measured polarisabilities (of hydrides, halides, three metallocenes and OsO4), ωB97M-V is off by a mean of 0.31 Å³ (3.6%), which passes the limit of 6% that was set beforehand, as do its trends."], "members": [{"member": "TiH(vinyl)3", "note": "TiH(vinyl)3 has 3 further Ti–C contacts at a bonding distance (2.35 Å) and 3 further Ti–H contacts at a bonding distance (2.07 Å).", "ωB97M-V": 16.5}, {"member": "ZrH(vinyl)3", "note": "ZrH(vinyl)3 has 3 further Zr–C contacts at a bonding distance (2.54 Å) and 3 further Zr–H contacts at a bonding distance (2.25 Å).", "ωB97M-V": 17.4}, {"member": "HfH(vinyl)3", "note": "HfH(vinyl)3 has 3 further Hf–C contacts at a bonding distance (2.61 Å) and 3 further Hf–H contacts at a bonding distance (2.36, 2.37 Å).", "ωB97M-V": 17.2}, {"member": "VH(vinyl)3", "note": "VH(vinyl)3 has 2 further V–C contacts at a bonding distance (2.23, 2.31 Å) and 2 further V–H contacts at a bonding distance (1.90, 2.03 Å).", "ωB97M-V": 16.8}]}]}